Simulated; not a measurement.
{"series": "Wet etching of Si(OH)₃–OSi(OSiH₃)₃, with 3 further water molecules", "what_changes": "the etchant", "about": "These values are gathered from the members' own records, and the series may have further members that aren't given here. A pair of members is compared in the methods that have both. The methods disagree on it if two put it in opposite orders, each by more than any stated margin, and it's otherwise too close to tell if one is within that margin. Signs are counted likewise. A percentage is null where the mean size is within the margin. Agreement between methods doesn't show that they're right.", "quantities": [{"quantity": "the free-energy barrier at 25 °C, in kJ/mol, as the largest rise from the separate reactants, their complex or an intermediate", "methods_and_checks": ["Each cluster is a free molecule, whose name gives the bond that breaks after a dash, or as atoms 1 and 2 of its SMILES, and one step's rate isn't a film's etch rate. The functionals' values are def2-TZVPD single points by PySCF 2.15.1, in SMD water unless another continuum is named, on B3LYP-D4's structures, which a learned potential proposed, and with B3LYP-D4's vibrations. Any CCSD(T) is Psi4 1.11's DLPNO, with MP2's correction to the basis limit and ωB97M-V's solvation. The separate reactants are the cluster alone, and the etchant with its waters, each at 1 mol/L but for water, which is pure. Every method's barrier is along the path whose top is the lowest found by ωB97M-V, though it may start from a minimum beside that path, and every method's highest free energy is on that same path, which needn't be the lowest by the other methods. These calculations missed their check against measurements. ωB97M-V's barriers are 13 kJ/mol (17%) off on average for molecules in water, and order 49 of 53 clearly different pairs rightly, but its differences are about as far off as the measured ones are large. Against films' etch rates it's 27 kJ/mol (30%) off for Si, Ge and their compounds, and 44 (54%) too low for metals' oxides. It orders only 24 of 35 clear pairs of films rightly, and wrongly makes nitride faster than silica in dilute HF, and Ge slower than Si in H₂O₂.", {"for": ["OH⁻", "H₃O⁺ (hydrolysis)", "water, helped by H₃PO₄"], "about": "Water's own path also runs in such a bath, so a barrier above water's doesn't mean that this etchant slows the step."}, {"for": ["H₃O⁺ (hydrolysis)"], "about": "H₃O⁺ has to stay beside the bond, and one of its own few waters attacks, so its barrier is probably higher than in a bath. "}, {"for": ["HF with H₃O⁺"], "about": "The etchant's parts start together, and the cost of bringing them together from a dilute bath is left out."}], "members": [{"member": "water", "note": "Associative.", "ωB97M-V": 77.1, "PBE0-D3(BJ)": 78.3, "r²SCAN-D4": 71.6, "LC-ωPBE-D3(BJ)": 77.0, "ωB97M-V in C-PCM": 85.4}, {"member": "OH⁻", "note": "Associative.", "ωB97M-V": 52.2, "PBE0-D3(BJ)": 59.8, "r²SCAN-D4": 51.9, "LC-ωPBE-D3(BJ)": 54.5, "ωB97M-V in C-PCM": 40.1}, {"member": "H₃O⁺ (hydrolysis)", "note": "Associative.", "PBE0-D3(BJ)": 88.3, "r²SCAN-D4": 83.4, "LC-ωPBE-D3(BJ)": 87.4, "ωB97M-V in C-PCM": 89.2}, {"member": "HF", "note": "Associative.", "ωB97M-V": 59.5, "PBE0-D3(BJ)": 63.0, "r²SCAN-D4": 53.3, "LC-ωPBE-D3(BJ)": 63.4, "ωB97M-V in C-PCM": 66.2}, {"member": "F⁻", "note": "Associative.", "ωB97M-V": 44.5, "PBE0-D3(BJ)": 45.9, "r²SCAN-D4": 36.6, "LC-ωPBE-D3(BJ)": 54.9, "ωB97M-V in C-PCM": 40.4}, {"member": "HF₂⁻", "note": "Associative.", "ωB97M-V": 57.5, "PBE0-D3(BJ)": 62.6, "r²SCAN-D4": 45.3, "LC-ωPBE-D3(BJ)": 69.1, "ωB97M-V in C-PCM": 60.2}, {"member": "HF with H₃O⁺", "note": "Associative. Its zero leaves out the coming together of HF and H₃O⁺ from a dilute bath, whose free energy is +21 kJ/mol by ωB97M-V at 1 mol/L, from three waters round each.", "ωB97M-V": 62.3, "PBE0-D3(BJ)": 61.9, "r²SCAN-D4": 58.4, "LC-ωPBE-D3(BJ)": 65.2, "ωB97M-V in C-PCM": 70.2}, {"member": "H₃PO₄", "note": "Associative.", "ωB97M-V": 64.2, "LC-ωPBE-D3(BJ)": 69.0, "ωB97M-V in C-PCM": 62.4}, {"member": "water, helped by H₃PO₄", "note": "Associative.", "ωB97M-V": 68.1, "PBE0-D3(BJ)": 65.6, "r²SCAN-D4": 61.6, "LC-ωPBE-D3(BJ)": 64.3, "ωB97M-V in C-PCM": 63.8}]}, {"quantity": "the path's highest free energy above the separate reactants at 25 °C, in kJ/mol", "methods_and_checks": ["Each cluster is a free molecule, whose name gives the bond that breaks after a dash, or as atoms 1 and 2 of its SMILES, and one step's rate isn't a film's etch rate. The functionals' values are def2-TZVPD single points by PySCF 2.15.1, in SMD water unless another continuum is named, on B3LYP-D4's structures, which a learned potential proposed, and with B3LYP-D4's vibrations. Any CCSD(T) is Psi4 1.11's DLPNO, with MP2's correction to the basis limit and ωB97M-V's solvation. The separate reactants are the cluster alone, and the etchant with its waters, each at 1 mol/L but for water, which is pure. Every method's barrier is along the path whose top is the lowest found by ωB97M-V, though it may start from a minimum beside that path, and every method's highest free energy is on that same path, which needn't be the lowest by the other methods. These calculations missed their check against measurements. ωB97M-V's barriers are 13 kJ/mol (17%) off on average for molecules in water, and order 49 of 53 clearly different pairs rightly, but its differences are about as far off as the measured ones are large. Against films' etch rates it's 27 kJ/mol (30%) off for Si, Ge and their compounds, and 44 (54%) too low for metals' oxides. It orders only 24 of 35 clear pairs of films rightly, and wrongly makes nitride faster than silica in dilute HF, and Ge slower than Si in H₂O₂.", {"for": ["OH⁻", "H₃O⁺ (hydrolysis)", "water, helped by H₃PO₄"], "about": "Water's own path also runs in such a bath, so a barrier above water's doesn't mean that this etchant slows the step."}, {"for": ["H₃O⁺ (hydrolysis)"], "about": "H₃O⁺ has to stay beside the bond, and one of its own few waters attacks, so its barrier is probably higher than in a bath. "}, {"for": ["HF with H₃O⁺"], "about": "The etchant's parts start together, and the cost of bringing them together from a dilute bath is left out."}], "members": [{"member": "water", "ωB97M-V": 77.1, "PBE0-D3(BJ)": 78.3, "r²SCAN-D4": 71.6, "LC-ωPBE-D3(BJ)": 77.0, "ωB97M-V in C-PCM": 85.4}, {"member": "OH⁻", "ωB97M-V": 35.3, "PBE0-D3(BJ)": 40.1, "r²SCAN-D4": 29.0, "LC-ωPBE-D3(BJ)": 43.4, "ωB97M-V in C-PCM": 24.4}, {"member": "H₃O⁺ (hydrolysis)", "PBE0-D3(BJ)": 88.3, "r²SCAN-D4": 83.4, "LC-ωPBE-D3(BJ)": 87.4, "ωB97M-V in C-PCM": 89.2}, {"member": "HF", "ωB97M-V": 59.5, "PBE0-D3(BJ)": 63.0, "r²SCAN-D4": 53.3, "LC-ωPBE-D3(BJ)": 63.4, "ωB97M-V in C-PCM": 66.2}, {"member": "F⁻", "ωB97M-V": 44.5, "PBE0-D3(BJ)": 45.9, "r²SCAN-D4": 36.6, "LC-ωPBE-D3(BJ)": 54.9, "ωB97M-V in C-PCM": 40.4}, {"member": "HF₂⁻", "ωB97M-V": 57.5, "PBE0-D3(BJ)": 62.6, "r²SCAN-D4": 45.3, "LC-ωPBE-D3(BJ)": 69.1, "ωB97M-V in C-PCM": 60.2}, {"member": "HF with H₃O⁺", "ωB97M-V": 62.3, "PBE0-D3(BJ)": 61.9, "r²SCAN-D4": 58.4, "LC-ωPBE-D3(BJ)": 65.2, "ωB97M-V in C-PCM": 70.2}, {"member": "H₃PO₄", "ωB97M-V": 64.2, "LC-ωPBE-D3(BJ)": 69.0, "ωB97M-V in C-PCM": 62.4}, {"member": "water, helped by H₃PO₄", "ωB97M-V": 68.1, "PBE0-D3(BJ)": 65.6, "r²SCAN-D4": 61.6, "LC-ωPBE-D3(BJ)": 64.3, "ωB97M-V in C-PCM": 63.8}]}, {"quantity": "the free energy of the whole reaction with the neutral reagent, between separate molecules with no explicit water at 25 °C, in kJ/mol", "methods_and_checks": ["Each cluster is a free molecule, whose name gives the bond that breaks after a dash, or as atoms 1 and 2 of its SMILES, and one step's rate isn't a film's etch rate. The functionals' values are def2-TZVPD single points by PySCF 2.15.1, in SMD water unless another continuum is named, on B3LYP-D4's structures, which a learned potential proposed, and with B3LYP-D4's vibrations. Any CCSD(T) is Psi4 1.11's DLPNO, with MP2's correction to the basis limit and ωB97M-V's solvation. The separate reactants are the cluster alone, and the etchant with its waters, each at 1 mol/L but for water, which is pure.", "Against eight measured equilibria, ωB97M-V's net reactions are 28 kJ/mol (109%) too favourable for the four in which HF replaces a borate's OH, and 6 (47%) off on average for the rest.", {"for": ["HF"], "about": "Against the NBS tables (Wagman et al., J. Phys. Chem. Ref. Data 11, Suppl. 2, 1982), ωB97M-V in SMD hydrates a lone HF 14 kJ/mol (43%) too weakly, and a water 4 kJ/mol (16%) too strongly, which by itself makes the side with HF too high."}], "members": [{"member": "water", "ωB97M-V": 4.6, "PBE0-D3(BJ)": 4.4, "r²SCAN-D4": 3.6, "LC-ωPBE-D3(BJ)": 7.8, "CCSD(T)": 3.6, "ωB97M-V in C-PCM": 3.4}, {"member": "HF", "ωB97M-V": -29.6, "PBE0-D3(BJ)": -28.5, "r²SCAN-D4": -32.6, "LC-ωPBE-D3(BJ)": -25.2, "CCSD(T)": -31.5, "ωB97M-V in C-PCM": -28.4}, {"member": "H₃PO₄", "ωB97M-V": 12.0, "PBE0-D3(BJ)": 11.4, "r²SCAN-D4": 12.0, "LC-ωPBE-D3(BJ)": 13.4, "CCSD(T)": 9.4, "ωB97M-V in C-PCM": 9.0}], "agreement": {"margin": 4.0, "all methods": {"on_each_member's_sign": {"agree": 2, "disagree": 0, "too_close_to_tell": 1}, "on_each_pair's_order": {"agree": 3, "disagree": 0}}, "PBE0-D3(BJ) against ωB97M-V": {"on_each_member's_sign": {"agree": 3, "disagree": 0}, "on_each_pair's_order": {"agree": 3, "disagree": 0}, "mean_difference": 0.1, "mean_absolute_difference_as_percent_of_the_mean_size": 4.1, "mean_absolute_difference_in_changes_between_members_as_percent_of_their_mean_size": 4.1}, "r²SCAN-D4 against ωB97M-V": {"on_each_member's_sign": {"agree": 2, "disagree": 0, "too_close_to_tell": 1}, "on_each_pair's_order": {"agree": 3, "disagree": 0}, "mean_difference": -1.33, "mean_absolute_difference_as_percent_of_the_mean_size": 8.7, "mean_absolute_difference_in_changes_between_members_as_percent_of_their_mean_size": 7.2}, "LC-ωPBE-D3(BJ) against ωB97M-V": {"on_each_member's_sign": {"agree": 3, "disagree": 0}, "on_each_pair's_order": {"agree": 3, "disagree": 0}, "mean_difference": 3.0, "mean_absolute_difference_as_percent_of_the_mean_size": 19.5, "mean_absolute_difference_in_changes_between_members_as_percent_of_their_mean_size": 7.2}, "CCSD(T) against ωB97M-V": {"on_each_member's_sign": {"agree": 2, "disagree": 0, "too_close_to_tell": 1}, "on_each_pair's_order": {"agree": 3, "disagree": 0}, "mean_difference": -1.83, "mean_absolute_difference_as_percent_of_the_mean_size": 11.9, "mean_absolute_difference_in_changes_between_members_as_percent_of_their_mean_size": 3.8}, "ωB97M-V in C-PCM against ωB97M-V": {"on_each_member's_sign": {"agree": 2, "disagree": 0, "too_close_to_tell": 1}, "on_each_pair's_order": {"agree": 3, "disagree": 0}, "mean_difference": -1.0, "mean_absolute_difference_as_percent_of_the_mean_size": 11.7, "mean_absolute_difference_in_changes_between_members_as_percent_of_their_mean_size": 10.1}}}]}